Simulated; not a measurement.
{"formula": "SrP8N14", "space_group": "Cmcm", "property": "lattice thermal conductivity", "of": {"temperature_K": 600}, "method": {"name": "the phonons' Boltzmann equation with three-phonon, four-phonon and isotope scattering, and wave-like tunnelling between branches, on forces from r²SCAN", "program": "The DFT code, phono3py 4.13 and FourPhonon 1.3, with our own scripts for the force constants", "known_error": "In our test of r²SCAN near 300 K on 44 crystals that are bonded in three dimensions, it lay typically 13% above single crystals' measured values and 50% above polycrystals', and one in ten was off by a factor of 2."}, "notes": ["The crystal is taken as perfectly ordered, and any mixing of its elements on one kind of site, as in a solid solution, would usually lower the conductivity, and greatly if their masses differ widely.", "The conductivity is a mean over directions, for the perfect lattice as it is at 0 K, whether or not that survives to this temperature.", "The force constants were fitted to the forces in 36 randomly displaced supercells, with Born charges found by perturbation theory with r²SCAN.", "The strongest bonds set the cubic forces' share, which says little of a loosely held atom.", "The carriers' medians are weighted by the heat that each mode carries, and that of the free path needn't be the product of the other two. These medians follow whichever modes still carry the heat, so more scattering can raise them.", "The carriers' speed along a direction is only its part that way, and the figures that name no direction are of the mean.", "Branches are counted from the lowest at each wavevector.", "The phonons' mesh has 90 wavevectors, and a listed mode's share of the heat is that of all its equivalent wavevectors together. The modes nearest Γ also stand for the longer waves that the mesh misses, so their shares, and those of the lowest frequencies, depend on the mesh.", "Tunnelling between branches is in the conductivity, and is left out of the shares of the heat and of the medians.", "An element's sites are numbered in the order in which the structure lists them.", "Wavevectors q are in the reciprocal axes of the conventional cell.", "The remaining notes are on the crystal's structure and ground state.", "The gap in r²SCAN is typically 20 to 30% too narrow, by our tests."], "structure": {"cell": {"a": 8.62, "b": 5.121, "c": 24.476}, "sites": [["Sr", "4a", 0, 0, 0], ["P", "16h", 0.1658, 0.2185, 0.1889], ["P", "16h", 0.1728, 0.4739, 0.5895], ["N", "8f", 0, 0.1247, 0.1706], ["N", "8f", 0, 0.3811, 0.5759], ["N", "8g", 0.2072, 0.2499, 0.25], ["N", "16h", 0.207, 0.2387, 0.0658], ["N", "16h", 0.2069, 0.4928, 0.6587]], "relaxed_in": "r²SCAN", "starting_structure": "a calculated one from the Open Quantum Materials Database"}, "values": {"conductivity_W_per_m_K": 9.0, "conductivity_by_axis_W_per_m_K": {"a": 11, "b": 13, "c": 2.9}, "isotopically_pure_conductivity_W_per_m_K": 9.0, "conductivity_in_100_nm_grains_W_per_m_K": 7.4, "conductivity_by_axis_within_one_100_nm_grain_W_per_m_K": {"a": 9.6, "b": 11, "c": 2.1}, "frequency_below_which_heat_is_carried_in_100_nm_grains_cm-1": {"50%": 188, "90%": 475}, "percent_of_heat_by_the_lowest_three_branches_in_100_nm_grains": 15, "lattice_thermal_diffusivity_mm2_per_s": 3.1, "isochoric_heat_capacity_MJ_per_m3_K": 2.86, "heat_carriers": {"median_free_path_nm": 13, "median_speed_km_per_s": 3.8, "median_lifetime_ps": 2.9, "percent_of_heat_capacity_that_carries_half_the_heat": 3.5}, "heat_carriers_along_the_best_direction": {"median_speed_km_per_s": 3.6, "median_lifetime_ps": 2.7, "percent_of_heat_capacity_that_carries_half_the_heat": 2.2}, "heat_carriers_along_the_worst_direction": {"median_speed_km_per_s": 2.8, "median_lifetime_ps": 16, "percent_of_heat_capacity_that_carries_half_the_heat": 0.16}, "frequency_below_which_heat_is_carried_cm-1": {"50%": 174, "90%": 432}, "percent_of_heat_by_frequency_cm-1": {"0 to 100": 30, "100 to 200": 29, "200 to 300": 18, "300 to 400": 10, "400 to 500": 6, "500 to 600": 2, "over 600": 5}, "percent_of_heat_by_branch": {"1": 8, "2": 11, "3": 4, "4": 3, "5": 3, "6": 2, "7 to 138": 70}, "modes_that_carry_the_most_heat": [{"branch": 2, "at": "q = (1/3, 0, 1/3)", "equivalent_wavevectors": 4, "frequency_cm-1": 65, "speed_km_per_s": 4.5, "lifetime_ps": 16, "percent_of_heat": 3.1}, {"branch": 2, "at": "q = (0, 1/5, 1/3)", "equivalent_wavevectors": 4, "frequency_cm-1": 70, "speed_km_per_s": 4.2, "lifetime_ps": 16, "percent_of_heat": 2.9}, {"branch": 5, "at": "q = (0, 0, 1/3)", "equivalent_wavevectors": 2, "frequency_cm-1": 36, "speed_km_per_s": 7.3, "lifetime_ps": 42, "percent_of_heat": 2.2}, {"branch": 2, "at": "q = (0, 1/5, 0)", "equivalent_wavevectors": 2, "frequency_cm-1": 68, "speed_km_per_s": 4.3, "lifetime_ps": 21, "percent_of_heat": 2.2}, {"branch": 1, "at": "q = (1/3, 0, 1/3)", "equivalent_wavevectors": 4, "frequency_cm-1": 65, "speed_km_per_s": 3.2, "lifetime_ps": 19, "percent_of_heat": 1.8}, {"branch": 3, "at": "q = (0, 1/5, 1/3)", "equivalent_wavevectors": 4, "frequency_cm-1": 75, "speed_km_per_s": 4.4, "lifetime_ps": 18, "percent_of_heat": 1.6}, {"branch": 1, "at": "q = (1/3, 0, 0)", "equivalent_wavevectors": 2, "frequency_cm-1": 60, "speed_km_per_s": 4.7, "lifetime_ps": 13, "percent_of_heat": 1.6}, {"branch": 6, "at": "q = (0, 0, 1/3)", "equivalent_wavevectors": 2, "frequency_cm-1": 69, "speed_km_per_s": 6.1, "lifetime_ps": 18, "percent_of_heat": 1.5}], "heat_capacity_weighted_anharmonic_linewidth_percent_of_frequency": 1.4, "cubic_forces_at_classical_thermal_displacements_percent_of_harmonic": 16, "four_phonon_percent_of_heat_carrying_phonons_scattering": 9, "tunnelling_percent_of_conductivity": 8}, "ground_state": {"method": "r²SCAN", "program": "dft", "energy_above_hull_meV_per_atom": 0, "magnetic_order": "none"}, "notes_on_the_results": {"notes": ["The conductivity would be 16% higher without four-phonon scattering, and 2% lower in the relaxation-time approximation.", "Our own correction for the longest sound waves, which phono3py's mesh samples poorly, gives 6% of the conductivity.", "The grains' walls are taken to scatter every phonon. The conductivity in grains includes 0.71 W/(m K) of tunnelling, which was calculated again with the walls' scattering added to the modes' widths. The values by axis within one grain include tunnelling.", "Tunnelling isn't calculated again for the mean values without four-phonon scattering and with one isotope of each element, but is held at 0.70 W/(m K).", "By the fitted force constants, the lowest optical mode at Γ is 44 cm⁻¹, moving the atoms mostly along b, with 56% of its kinetic energy on P (31% on P1 and 25% on P2) and 44% on N (13% on N5 and 12% on N4); and the lowest mode of the waves that double the cell, at q = (0, 0, 1/2), is 27 cm⁻¹, moving the atoms mostly along b, with 49% of its kinetic energy on P (25% on P1 and 24% on P2), 39% on N (11% on N5 and 11% on N4) and 13% on Sr. Under 40 cm⁻¹ the fit can be off by tens of cm⁻¹, and can hide a weak instability. A mode can be low because its atoms are heavy, so these shares needn't show which atom is held most loosely.", "A separate calculation of its harmonic spectrum, by frozen waves, found no imaginary mode at its own wavevectors."]}, "run_times": {"this_property": ["Drawing of randomly displaced supercells: 4 s on 4 vCPUs (AMD EPYC).", "r²SCAN single point, 40 runs: from 10 s (138 atoms, 3 k-points) to 41 s (230 atoms, 4 k-points) on 16 vCPUs (AMD EPYC), summing to 15 min.", "r²SCAN DFPT permittivity and Born charges with their ground state (46 atoms, 21 k-points, further k-points of its own for the field's response): 33 s on 16 vCPUs (AMD EPYC).", "phono3py and FourPhonon, phonon Boltzmann transport with three-phonon scattering and randomly sampled four-phonon processes, after a fit of force constants to given forces (46 atoms, 90 three-phonon q-points): 12 min on 16 vCPUs (AMD EPYC).", "Together these used 7.2 vCPU-hours."]}}